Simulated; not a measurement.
{"formula": "ZrVSn", "space_group": "I4/mmm", "property": "Bader charges", "method": {"name": "r²SCAN, with Bader's analysis of the density", "program": "our DFT code", "known_error": "In our tests on over 100 crystals, our DFT code's and VASP's mean charges of an element differed by 0.01 e in the median, and by about 0.3 e at most, in perchlorates, where our DFT code's match a calculation with all the electrons."}, "notes": ["A Bader charge is not an oxidation state: in a salt it's usually smaller, and in an alloy it also counts how the atoms share the space.", "Our own script averages the atoms' charges, and gives any maximum of the density on a bond between two like atoms of a non-metal or metalloid to those atoms.", "Electrons between the atoms, as in an electride, count as an atom's unless the density has a maximum there.", "The values leave out spin–orbit coupling.", "The remaining notes are on the crystal's structure and ground state.", "r²SCAN's large moments on V made several metals' volumes over 5% too large in our tests."], "caution": "The crystal's structure or ground state is in some doubt; see the notes after the results.", "structure": {"cell": {"a": 3.996, "c": 15.203}, "sites": [["Zr", "4e", 0, 0, 0.1749], ["V", "4c", 0, 0.5, 0], ["Sn", "4e", 0, 0, 0.3699]], "relaxed_in": "r²SCAN", "starting_structure": "a calculated one from the Alexandria database"}, "values": {"mean_charges_e": {"Zr": 1.29, "V": 0.42, "Sn": -1.71}, "mean_basin_volumes_Å3": {"Zr": 17.0, "V": 15.0, "Sn": 28.7}}, "ground_state": {"method": "r²SCAN", "program": "our DFT code", "energy_above_hull_meV_per_atom": 53, "magnetic_order": "antiferromagnetic"}, "notes_on_the_results": {"notes": ["The remaining notes are on the crystal's structure and ground state.", "Only some starts reach its moments, and DFT often gives such a metal moments that the real one lacks, so this one's may not be real."]}, "run_times": {"this_property": ["Our DFT code, r²SCAN single point with Bader charges (6 atoms, 784 k-points, spin-polarised): 20 s on 16 vCPUs (Intel Xeon)."]}}